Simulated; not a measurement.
{"formula": "ZrS3", "space_group": "Cmcm", "property": "point defect", "of": {"defect": "F on S's site", "site": ["S", "4c", 0, 0.7233, 0.25]}, "method": {"name": "r²SCAN+rVV10 supercell at one k-point, searched from several starting structures in PBEsol, corrected for its size, and set against HSE06's band edges", "program": "VASP 6.6.1, with our DFT code for the band edges and the permittivity, and pydefect 0.10.1 for the correction"}, "notes": ["Charges from +1 to −1 were calculated, in a supercell of 48 atoms whose images lie 10.1 Å apart. There, at one mean-value k-point, away from Γ, VASP relaxed twelve defect structures with PBEsol, and then, with r²SCAN+rVV10, the best at each charge that the defect held. A relaxation stops, often at its first step in the second functional, once it is predicted to gain under 4 meV more in the first or 8 meV in the second, and that gain is counted. One that runs out of steps may have up to 50 meV left. The size correction (after Kumagai and Oba) uses a static permittivity of 5.6 to 15.1 by axis. Of two sites it is on the one that is lowest at a charge of +1, by 0.83 eV in PBEsol. Its other charges were started only there, and on another site its levels may differ.", "F₂ is taken as no richer than at 1000 K and 1 bar, and all else is at 0 K.", "Only the nearest neighbours are listed, so longer bonds may be left out.", "The remaining notes are on the crystal's structure and ground state.", "The gap in r²SCAN+rVV10 is typically 20 to 30% too narrow, by our tests."], "caution": "The crystal's structure or ground state is in some doubt; see the notes after the results.", "values": {"host_band_gap_eV": 1.82, "stable_charges": [1, -1], "transition_levels": [{"charges": "+1/-1", "above_valence_band_eV": 1.47, "below_conduction_band_eV": 0.35}], "formation_energy_with_fermi_level_at_valence_band_top_eV": {"+1": 0.2, "-1": 3.14}, "formation_energy_with_fermi_level_in_mid_gap_eV": 1.12, "growth_for_these_energies": {"favours_the_defect": "most", "chemical_potentials_from_elements_at_0_K_eV": {"F": -3.93, "S": -0.34}, "in_equilibrium_with": ["solid ZrS₂ from the Materials Project", "solid ZrF₄ from the Materials Project"]}}, "structure": {"cell": {"a": 5.144, "b": 18.237, "c": 3.637}, "sites": [["Zr", "4c", 0, 0.1742, 0.25], ["S", "4c", 0, 0.7233, 0.25], ["S", "8g", 0.2015, 0.9118, 0.25]], "relaxed_in": "r²SCAN+rVV10", "starting_structure": "a calculated one from the Alexandria database"}, "ground_state": {"method": "r²SCAN+rVV10", "program": "our DFT code", "energy_above_hull_meV_per_atom": 7, "magnetic_order": "none"}, "notes_on_the_results": {"notes": ["Aligned by the mean electrostatic potential, HSE06's valence-band top lies 0.37 eV below r²SCAN+rVV10's, and its conduction-band bottom 0.19 eV above r²SCAN+rVV10's, whose gap is 1.27 eV with the supercell's settings. Unless it is said below, a deep level stays put while those edges move, so its depth changes by that edge's shift.", "The level (+1/−1) takes more than one electron at once (negative U), and there the charge 0 lies 0.22 eV higher by a hydrogen-like estimate.", "At a charge of +1, it has 2 Zr at 2.25 Å, where S had 4 Zr at 2.61 to 2.72 Å (of which 2 Zr are now 3.00 to 3.11 Å away), and lies 0.5 Å off the site. At a charge of −1, it has 2 Zr at 2.22 Å, where S had 4 Zr at 2.61 to 2.72 Å (of which 2 Zr are now 3.00 to 3.21 Å away), and lies 0.5 Å off the site.", "At a charge of −1 the extra electrons spread widely from each of the search's usual starting structures that settled in PBEsol, whose conduction band lies too low. So four distorted starting structures were relaxed again at a k-point where that band lies 0.46 eV higher. The lowest structure that kept those electrons localised was relaxed in r²SCAN+rVV10 at the usual k-point, and kept them there too.", "The remaining notes are on the crystal's structure and ground state.", "The crystal lies 7 meV per atom above another structure of this formula, one from the Materials Project in space group P2_1/m."], "on_the_method": {"known_error": "Twenty donors' levels were 0.15 eV from measured ones on average, but the seven deeper than 0.1 eV were 0.4 off and the worst 1.4; formation energies were 0.5 eV off for Schottky and Frenkel pairs, nearly all in halides, and a like calculation of neutral oxygen vacancies was 0.8 eV off."}}, "run_times": {"this_property": ["Our DFT code, r²SCAN single point, 2 runs (8 atoms): 4 s (60 k-points) and 17 s (200 k-points) on 4 vCPUs.", "Our DFT code, r²SCAN single point with band energies, 2 runs (8 atoms, 60 k-points): 6 s (bands at 4 k-points) and 22 s (bands at 83 k-points) on 4 vCPUs.", "Our DFT code, HSE06 single point with band energies (8 atoms, 96 k-points, bands at 1 k-point): 38 s on 16 vCPUs (AMD EPYC).", "Our DFT code, r²SCAN single point with band energies (8 atoms, 140 k-points, bands at 4 k-points): 6 s on 4 vCPUs (AMD EPYC).", "Our DFT code, r²SCAN DFPT Γ-point phonons, permittivity and Born charges with their ground state (8 atoms, 120 k-points, further k-points of its own for the field's response): 26 s on 16 vCPUs (AMD EPYC).", "pydefect, finite-size charge corrections, 12 runs: 2 s each on 4 vCPUs (Intel Xeon), summing to 24 s.", "Its runs, timed or not, include those on the perfect crystal, and any on an element, but not those behind its hull of competing phases."]}}